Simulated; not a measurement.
{"formula": "CaIr3Ga2", "space_group": "P6/mmm", "property": "Mössbauer parameters", "of": {"nucleus": "193Ir"}, "method": {"name": "r²SCAN", "program": "dft", "known_error": "These runs use's own PAW data, which differ from the ground state's."}, "notes": ["Spin–orbit coupling is left out, which can move the gradients at and beside Ir. In our tests it moved some heavy elements' by next to nothing, and Bi's in Bi₂Se₃ by over half."], "values": {"sites": {"Ir": {"isomer_shift_mm_per_s": -0.14, "quadrupole_splitting_mm_per_s": -2.56, "Vzz_1e21_V_per_m2": -16.3, "asymmetry": 0.33, "Vzz_axis": "at right angles to c"}}}, "structure": {"cell": {"a": 5.545, "c": 3.877}, "sites": [["Ca", "1a", 0, 0, 0], ["Ir", "3g", 0.5, 0, 0.5], ["Ga", "2c", "1/3", "2/3", 0]], "relaxed_in": "r²SCAN", "starting_structure": "a calculated one from the Alexandria database"}, "ground_state": {"method": "r²SCAN", "program": "dft", "energy_above_hull_meV_per_atom": 34, "magnetic_order": "none"}, "notes_on_the_results": {"notes": ["The parameters are for atoms at rest. Velocities are for the γ ray of 73 keV. The splitting has the sign of eQVzz, for the ground level's tabulated quadrupole moment Q of +751 mb (Stone, IAEA, INDC(NDS)-0833, 2021).", "By Löwdin's projections in the DFT code, Ir's d orbitals hold 8.12 electrons, and dxy + dx²−y² − (dxz + dyz)/2 − dz² is +0.35, with z along the axis of Vzz. These counts move charge from anions to cations, so they compare only between sites with like neighbours, and to about 0.03 electron. A positive imbalance makes Vzz more positive, but uneven p orbitals, which aren't counted, often outweigh it.", "The isomer shift is against Ir metal, from the density at the nucleus by a straight line that is fitted to the measured shifts of 7 sites. So few sites make the known error itself unsure, and five of them are complex ions, which we calculated in salts of our own choice.", "The remaining notes are on the crystal's structure and ground state.", "Spin–orbit coupling takes the ground state's density of states at the Fermi level from 0.60 to 0.73 per eV per atom."]}, "run_times": {"this_property": ["r²SCAN single point with electric field gradients (6 atoms, 4,725 k-points): 2.1 min on 4 vCPUs (Intel Xeon).", "r²SCAN single point with electric field gradients on a coarser k-mesh as a check (6 atoms, 2,304 k-points): 13 s on 4 vCPUs (Intel Xeon).", "r²SCAN single point (6 atoms, 1,053 k-points): 11 s on 4 vCPUs (AMD EPYC).", "Together these used 9.9 vCPU-minutes."]}}